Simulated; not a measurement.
{"material": "amorphous Ta₃₉La₃₃Hf₂₈ oxide", "nominal_atomic_percent": {"Hf": 9.24, "La": 10.89, "O": 67.0, "Ta": 12.87}, "how_its_cells_were_made": "The learned potential PET-MAD-S 1.6 cooled 6 melts of about 101 atoms (starting temperature 4400 to 4500 K) at 97 to 99 K/ps, with its pressure corrected to DFT's, to 45% of their starting temperature, and then to 300 K in a few ps. VASP, in r²SCAN+rVV10 without spin, then relaxed each glass's atoms and volume at 0 K. Springs kept the hot anions from pairing. So fast a quench leaves more disorder than a real glass has, and the composition may really crystallise or unmix.", "cell": "Number 1 of 6. One cell's values scatter about the glass's.", "atoms_in_the_cell": {"Hf": 9, "La": 11, "O": 67, "Ta": 13}, "structure": {"method": "A learned potential's quench, last relaxed in r²SCAN+rVV10 by our DFT code.", "cubic_cell_side_angstrom": 11.219, "positions_angstrom": {"Hf": [[0.21, 9.98, 9.99], [1.11, 5.75, 7.8], [2.65, 2.17, 2.32], [10.03, 6.75, 0.16], [10.4, 8.81, 2.32], [2.4, 5.82, 2.05], [6.82, 7.85, 2.04], [0.47, 8.67, 6.44], [6.86, 5.38, 10.69]], "La": [[4.98, 5.12, 7.59], [8.7, 6.25, 7.84], [9.05, 3.26, 2.2], [4.0, 7.69, 10.22], [0.25, 0.51, 4.26], [8.36, 11.17, 11.13], [3.05, 3.65, 10.07], [2.62, 9.41, 2.3], [5.39, 4.17, 2.77], [2.7, 11.07, 7.53], [8.46, 0.22, 7.47]], "O": [[10.81, 7.08, 7.37], [3.89, 1.48, 9.38], [0.44, 5.12, 5.57], [11.01, 5.92, 9.75], [6.78, 9.81, 1.33], [4.01, 6.12, 3.17], [5.98, 0.51, 7.95], [2.52, 1.52, 0.31], [2.75, 7.35, 0.88], [9.19, 9.99, 3.46], [2.06, 7.25, 6.37], [2.14, 10.04, 11.13], [0.99, 0.62, 9.58], [3.44, 1.8, 6.66], [5.7, 0.69, 10.94], [0.56, 2.03, 1.9], [4.68, 10.84, 6.02], [8.42, 4.38, 9.39], [1.82, 7.09, 3.79], [2.85, 3.58, 3.7], [0.83, 3.32, 10.39], [3.77, 5.26, 5.53], [6.78, 5.54, 6.36], [4.02, 9.98, 9.36], [7.25, 9.6, 6.18], [8.34, 6.78, 10.33], [5.78, 6.41, 9.23], [5.82, 6.8, 0.65], [7.14, 4.3, 1.12], [0.56, 10.09, 2.66], [1.05, 9.3, 8.27], [5.69, 10.92, 3.72], [4.71, 1.87, 2.1], [7.38, 3.7, 3.95], [10.08, 2.61, 4.31], [10.66, 11.19, 0.42], [8.7, 7.66, 1.66], [9.9, 9.77, 6.22], [2.44, 0.61, 3.4], [6.74, 6.23, 3.43], [0.76, 4.77, 2.78], [9.85, 2.31, 10.9], [6.95, 8.69, 3.94], [2.48, 4.19, 7.35], [9.44, 5.42, 3.6], [0.01, 6.97, 1.99], [4.17, 8.64, 3.91], [1.17, 2.5, 5.57], [8.55, 7.14, 5.53], [9.94, 4.76, 0.51], [7.56, 1.24, 1.82], [1.47, 10.23, 5.71], [4.8, 7.86, 6.12], [4.32, 10.53, 1.19], [9.07, 4.48, 6.14], [5.83, 2.9, 7.57], [10.62, 8.0, 4.34], [10.15, 1.69, 6.9], [5.55, 3.74, 9.98], [10.93, 4.16, 8.02], [4.87, 2.91, 5.04], [10.73, 8.65, 0.16], [7.25, 1.22, 5.63], [2.68, 6.04, 9.13], [9.56, 10.28, 9.29], [7.79, 1.52, 9.48], [3.2, 4.25, 1.1]], "Ta": [[10.54, 3.26, 6.01], [5.97, 1.87, 9.32], [8.68, 8.92, 4.98], [5.91, 0.33, 2.01], [11.21, 6.01, 3.9], [0.44, 1.55, 0.03], [5.56, 1.51, 6.18], [3.45, 7.0, 4.92], [5.54, 9.41, 5.15], [3.67, 0.01, 10.73], [7.79, 5.33, 4.76], [10.22, 4.02, 9.93], [2.91, 3.31, 5.63]]}}, "density": {"method": "The volume that VASP's r²SCAN+rVV10 gave after the learned potential's quench.", "known_error": "It was 4% from the measured density (root mean square) in 45 oxide glasses and dense films.", "g_per_cm3": 7.71}, "thermal_conductivity": {"method": "Calculated by the harmonic theory of Allen and Feldman, in r²SCAN+rVV10 without spin, by our plane-wave PAW DFT code. That relaxed the cell's atoms again at its volume, to 0.003 eV/Å, and found its force constants by perturbation theory, at 500 eV and Γ. They were interpolated to 4×4×4 wavevectors, with the long-ranged forces of the Born charges. A mode's diffusivity sums its couplings to the others by the heat flux, and we gave that sum's delta function a Gaussian's standard deviation of 1 meV, which is four spacings of the lower half of the modes. The modes have Bose–Einstein statistics, and the structure is frozen at every temperature. Anharmonicity, the long free paths of sound waves, any electrons' heat and a film's interfaces are left out.", "known_error": "It usually reads low, and it failed its check on films. For about 55 bulk oxide glasses at room temperature, it gave a median 0.8 of the measured value, and 0.65 to 1.1 for eight in ten. About a quarter of those were measured as diffusivities, which we multiplied by our own heat capacities. For 19 oxide and nitride films the median was 0.8 too, but that range was 0.5 to 1.6, and it predicted the changes between one laboratory's films no better than assuming none. In–Zn and In–Ga–Zn oxides read 0.45 to 0.75, and no oxide of Hf or Zr could be checked. Other temperatures are nearly unchecked, and the cold values can be much lower still, as Si₃N₄'s was at 100 K.", "cautions": ["Some of these results are doubtful; see the notes after them."], "at_300_k_w_per_m_k": 0.712, "along_x_y_and_z_at_300_k_w_per_m_k": [0.77, 0.667, 0.699], "by_temperature_w_per_m_k": {"100 K": 0.378, "150 K": 0.504, "200 K": 0.597, "250 K": 0.664, "300 K": 0.712, "400 K": 0.771, "500 K": 0.804, "600 K": 0.824}, "notes_on_the_results": {"cautions": ["In this cell, some interpolated modes away from Γ are imaginary, and are left out."]}}, "dielectric_response": {"method": "Perturbation theory in r²SCAN+rVV10 by our DFT code, on a shifted 2×2×2 mesh, with the ions' part from the harmonic modes at Γ. One soft mode can dominate that part in a cell.", "known_error": "These weren't themselves checked against measurements. In 356 oxide cells both constants were a median 2% above those of a method in VASP, whose static constant erred by about 25% against measured oxides. That one was 1.6 to 1.8 times too high for five of nine films with much La or Zr, and only 0.4 to 0.6 of the four highest measured constants, those of Nb₂O₅, SrTa₂O₆, LaLuO₃ and a bismuth borate.", "electronic_dielectric_constant": 4.24, "static_dielectric_constant": 20.6, "mean_born_charges_e": {"Hf": 4.94, "La": 4.35, "O": -2.49, "Ta": 5.76}}, "run_times": ["r²SCAN+rVV10 relaxation, perturbation theory with a field and Allen–Feldman sums in our DFT code (100 atoms): 689 s on 16 vCPUs (AMD EPYC)."]}